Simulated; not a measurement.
{"what": "Modifying a surface, as before an etch: added F, on bare ZrN(100)", "coverage": "16 F atoms in the cell, which is 19.1 per nm², or 2 for each (1×1) cell of the unreconstructed face", "series": "The coverage changes, through 1, 2, 4, 6, 8, 12, 16 and 24 in the cell.", "method": "Plane-wave PAW DFT in our DFT code, with a smooth cutoff centred on 570 eV, a shifted 4×4 mesh, a dipole correction, and Gaussian smearing of 0.2 eV, extrapolated to zero. Slabs and gases were relaxed in r²SCAN+rVV10. RPBE and rev-vdW-DF2 are single points on the r²SCAN+rVV10 structures and lattice, and of those only rev-vdW-DF2 has dispersion. The cell keeps the untreated lattice, so a modified layer can be strained. Energies have no zero-point, thermal or spin–orbit terms, and none is a barrier. Each slab's energy had a search for lower electronic states, spin-polarised ones included. Each gas is the lowest of a few shapes, in each functional's own lowest spin, which needn't be the measured ground state.", "starting_surface": "Zr₃₂N₃₂, over 83.8 Å². The slab was cut from the bulk crystal, with 4 atomic layers. The lowest 2 are held at the bulk's places.", "search": "Basin hopping with short anneals, on the learned potentials PET-MAD-XS and PET-MAD-S (1.6), which have no spin, tried 26,000 structures, with the added atoms on the surface, in its bonds and beneath it. From the lowest, 200 more were tried on another learned potential. The lowest structures on like materials, at a neighbouring coverage (after a further search) and with other added elements were also tried here, first on a learned potential. The surface's own atoms could move, but none was added or lost. A structure didn't count if a molecule had come off, if two like added atoms had bonded, if one lay among the held atoms, or if it stood over 6 Å above the starting top. DFT calculated 20 of them and relaxed 6, with PET-MAD-S choosing the optimiser's steps. DFT ranked them without spin, apart from the few that had a search for lower states, and then tried 18 of the others again with spin. The lowest in this cell needn't be the real surface's form, nor one that it can reach.", "known_errors": "This surface's values haven't been checked against measurements. On elemental metals, r²SCAN+rVV10 overbound 14 measured adatoms by a mean 12% of their bonds (0.41 eV), and RPBE erred by 5%. Against nine measured enthalpies of reactions among main-group gases, the bare electronic energies were off by a mean 2% (0.16 eV) in r²SCAN+rVV10, 8% in RPBE, 5% in rev-vdW-DF2 and 2% in HSE06. Against four of tungsten's fluorides, which also lack spin–orbit coupling, r²SCAN+rVV10 overbound by a mean 7% (0.9 eV). Removal energies haven't been checked against measurements, and aren't etch rates. They can jump by several eV between coverages, with how well the hole heals. Of about 1,600 whose remaining atoms another calculation also reached, a fifth were over 10% lower with the rest in its lowest known form. RPBE's removal energies can be far below the others'. In one test each on Si, TiN and HfO₂, relaxing the slabs in RPBE at its own volume raised them by 1, 5 and 19% (up to 0.65 eV), which closed under a fifth of that difference. A second search, twice as hard and from another seed, ended over 0.05 eV a cell above or below the first in 3 of 78 plain overlayers, and in 33 of 76 rebuilt layers. Those 33 differed by a median 3% of the mean reaction energy (0.04 eV), and four by over 10%. On the same structures and one k-point, VASP differed from our DFT code by a mean 0.7% in both 173 reaction energies (0.01 eV) and 100 removal energies (0.03 eV). Lower structures can still have been missed. A rebuilt layer's shift of levels depends on the structure that its search ended in, which all the methods share. In 76 such layers a second search moved it by a mean 22% (0.24 eV) in r²SCAN+rVV10, and by up to 2 eV, with a change of sign. It moved 78 plain overlayers' shifts by a mean 4%, and seven of those by 0.05 to 0.5 eV.", "doubts": ["Some of these results are doubtful; see the notes after them."], "lowest_structure_in_r²SCAN+rVV10": "Back bonds broken in the cell: 17. Added atoms that lie beneath a neighbour: 1. Atoms other than H, N, O, S and halogens that lie over 1.2 Å from the starting places that they best match: 4 Zr (up to 3.0 Å; 2 lifted by over 1.5 Å, and at most 2.4).", "reaction_energies_eV (negative is downhill)": [{"reaction": "1/2 F₂(g) → F(surface)", "mean_from_the_starting_surface": {"r²SCAN+rVV10": -4.58, "RPBE": -3.91, "rev-vdW-DF2": -4.19}, "methods_on_its_sign": "they agree", "mean_from_12_to_16_in_the_cell": {"r²SCAN+rVV10": -4.04, "RPBE": -3.26, "rev-vdW-DF2": -3.6}}, {"reaction": "F(g) → F(surface)", "mean_from_the_starting_surface": {"r²SCAN+rVV10": -5.45, "RPBE": -4.89, "rev-vdW-DF2": -5.37}, "methods_on_its_sign": "they agree"}, {"reaction": "HF(g) → F(surface) + 1/2 H₂(g)", "mean_from_the_starting_surface": {"r²SCAN+rVV10": -1.77, "RPBE": -1.21, "rev-vdW-DF2": -1.48}, "methods_on_its_sign": "they agree"}], "taking_off_an_atom": {"about": "The energy to take one atom of the surface into the gas, alone or with ligands from within 5 Å. PET-MAD-S ranked up to 12 unlike atoms that have enough within that reach, mostly with only their own and the nearest others, and DFT relaxed what the easiest of those left behind. That had no further search, so each value is an upper bound on its reaction's energy in this cell. A lone atom was taken from a modified site. Bonds and moves are net changes, since a like atom can drop into the hole. Only these products were tried.", "from_this_surface": [{"leaves_as": "ZrF(g)", "its_unpaired_electrons_in_r²SCAN+rVV10": 3, "energy_eV": {"r²SCAN+rVV10": 9.92, "RPBE": 8.84, "rev-vdW-DF2": 10.04}, "methods_on_the_sign": "they agree", "bonds_cut": {"Zr–F": 5, "Zr–N": 1}, "net_bonds_gained_by_the_rest": {"Zr–F": 7, "Zr–N": -2}, "its_ligands": "It had 1 of its 1 ligand already.", "atoms_tried": 8, "largest_move_of_the_rest_Å": 1.74}, {"leaves_as": "ZrF₄(g)", "its_unpaired_electrons_in_r²SCAN+rVV10": 0, "energy_eV": {"r²SCAN+rVV10": 3.1, "RPBE": -0.04, "rev-vdW-DF2": 2.21}, "methods_on_the_sign": "they disagree, though the two with dispersion agree", "bonds_cut": {"Zr–F": 6, "Zr–N": 1}, "its_ligands": "It had 4 of its 4 ligands, but by the net change it left 1 of those behind, and took 1 from other atoms.", "atoms_tried": 8, "largest_move_of_the_rest_Å": 1.16}, {"leaves_as": "NF₃(g)", "its_unpaired_electrons_in_r²SCAN+rVV10": 0, "energy_eV": {"r²SCAN+rVV10": 11.52, "RPBE": 8.62, "rev-vdW-DF2": 9.8}, "methods_on_the_sign": "they agree", "bonds_cut": {"Zr–N": 3, "Zr–F": 6}, "net_bonds_gained_by_the_rest": {"Zr–N": 3, "Zr–F": -2}, "its_ligands": "It had none of its 3 ligands, and took 3 from other atoms.", "atoms_tried": 8, "largest_move_of_the_rest_Å": 2.62}], "from_the_starting_surface": [{"leaves_as": "Zr(g)", "its_unpaired_electrons_in_r²SCAN+rVV10": 4, "energy_eV": {"r²SCAN+rVV10": 8.88, "RPBE": 8.31, "rev-vdW-DF2": 9.48}, "methods_on_the_sign": "they agree", "bonds_cut": {"Zr–N": 5}, "atoms_tried": 1, "largest_move_of_the_rest_Å": 0.18}]}, "the_modified_layer": {"about": "All in r²SCAN+rVV10, as means over each group. For the surface's own atoms, two numbers are the values before and after the modification. Bonds are judged by distance. A back bond joins two of the starting surface's atoms, other than H and terminal groups, and counts as broken once it's 25% longer or another atom has gone into it. ICOHP (more negative for a stronger covalent bond, and not a bond energy) and the bond order ICOBI come from our DFT code's own, still provisional projection, and compare only between bonds of the same elements. Bader's charges are left out where their basins are in doubt. Löwdin's depend on the projection, and show only trends.", "added_atoms": [{"atoms": "9 F, bonded to 2 Zr", "height_over_those_Å": 0.72, "Bader_charge_e": -0.74, "Löwdin_charge_e": -0.44, "F–Zr": {"length_Å": 2.131, "range_Å": [2.05, 2.29], "ICOHP_eV": -3.63, "ICOBI": 0.4}}, {"atoms": "3 F, bonded to 1 Zr", "height_over_those_Å": 1.86, "Bader_charge_e": -0.64, "Löwdin_charge_e": -0.38, "F–Zr": {"length_Å": 1.88, "ICOHP_eV": -7.17, "ICOBI": 0.94}}, {"atoms": "3 F, bonded to 3 Zr", "height_over_those_Å": 0.81, "Bader_charge_e": -0.77, "Löwdin_charge_e": -0.44, "F–Zr": {"length_Å": 2.232, "range_Å": [2.16, 2.38], "ICOHP_eV": -2.7, "ICOBI": 0.28}}, {"atoms": "1 F, bonded to 2 Zr, with at least one of those over 0.6 Å above it", "height_over_those_Å": -1.01, "Bader_charge_e": -0.76, "Löwdin_charge_e": -0.43, "F–Zr": {"length_Å": 2.088, "range_Å": [2.03, 2.15], "ICOHP_eV": -3.83, "ICOBI": 0.41}}], "lowest_and_highest_added_atom_over_the_starting_top_Å": [0.7, 4.16], "mean_distance_to_the_nearest_like_added_atom_Å": {"F": 2.47}, "the_surface's_atoms": [{"atoms": "2 Zr, bonded to 2 F of the added atoms", "rise_Å": 0.51, "Bader_charge_e": [1.99, 2.5], "change_of_Löwdin_charge_e": 0.49, "back_bonds_an_atom": {"before": 5.0, "kept": 4.5, "broken": 0.5}, "kept_back_bonds": {"to": "N", "length_Å": [2.279, 2.261], "ICOHP_eV": [-3.64, -3.77], "ICOBI": [0.569, 0.554]}}, {"atoms": "2 Zr, bonded to 3 F of the added atoms", "rise_Å": 0.68, "Bader_charge_e": [1.99, 2.53], "change_of_Löwdin_charge_e": 0.5, "back_bonds_an_atom": {"before": 5.0, "kept": 4.0, "broken": 1.0}, "kept_back_bonds": {"to": "N", "length_Å": [2.293, 2.236], "ICOHP_eV": [-3.58, -4.01], "ICOBI": [0.554, 0.589]}}, {"atoms": "1 Zr, bonded to 4 F of the added atoms", "rise_Å": 1.26, "Bader_charge_e": [2.0, 2.64], "change_of_Löwdin_charge_e": 0.67, "back_bonds_an_atom": {"before": 5.0, "kept": 2.0, "broken": 3.0}, "kept_back_bonds": {"to": "N", "length_Å": [2.293, 2.103], "ICOHP_eV": [-3.58, -5.4], "ICOBI": [0.555, 0.834]}}, {"atoms": "1 Zr, bonded to 5 F of the added atoms", "rise_Å": 1.49, "Bader_charge_e": [1.99, 2.68], "change_of_Löwdin_charge_e": 0.71, "back_bonds_an_atom": {"before": 5.0, "kept": 2.0, "broken": 3.0}, "kept_back_bonds": {"to": "N", "length_Å": [2.294, 2.173], "ICOHP_eV": [-3.58, -4.6], "ICOBI": [0.554, 0.683]}}, {"atoms": "1 lifted Zr, bonded to 6 F of the added atoms", "rise_Å": 2.14, "Bader_charge_e": [1.99, 2.79], "change_of_Löwdin_charge_e": 0.84, "back_bonds_an_atom": {"before": 5.0, "kept": 1.0, "broken": 4.0}, "kept_back_bonds": {"to": "N", "length_Å": [2.295, 2.279], "ICOHP_eV": [-3.57, -3.65], "ICOBI": [0.553, 0.534]}}, {"atoms": "1 lifted Zr, bonded to 7 F of the added atoms", "rise_Å": 2.45, "Bader_charge_e": [2.0, 2.82], "change_of_Löwdin_charge_e": 0.87, "back_bonds_an_atom": {"before": 5.0, "kept": 1.0, "broken": 4.0}, "kept_back_bonds": {"to": "N", "length_Å": [2.291, 2.567], "ICOHP_eV": [-3.59, -1.79], "ICOBI": [0.556, 0.27]}}], "broken_back_bonds_in_the_cell": 17}, "levels_eV": {"work_function_before_and_after": {"r²SCAN+rVV10": [2.29, 6.64], "RPBE": [2.13, 6.38], "rev-vdW-DF2": [2.72, 6.75]}, "its_change": {"r²SCAN+rVV10": 4.35, "RPBE": 4.25, "rev-vdW-DF2": 4.03}}, "other_structures": {"others_that_r²SCAN+rVV10_relaxed_to_within_0.01_to_0.2_eV_a_cell": 0}, "structure": {"about": "Relaxed in r²SCAN+rVV10, in Cartesian Å, and without its 32 deepest atoms.", "cell": [[9.154, 0.0, 0.0], [0.0, 9.154, 0.0], [0.0, 0.0, 26.0]], "added": ["F 4.09 7.22 13.08", "F 0.62 6.20 12.74", "F 8.20 3.55 12.15", "F 4.73 0.39 11.77", "F 5.12 5.48 11.27", "F 8.90 8.34 11.20", "F 2.21 8.09 11.19", "F 6.23 7.79 10.98", "F 3.35 3.18 10.89", "F 7.88 5.83 10.89", "F 1.07 1.56 10.89", "F 2.78 5.86 10.78", "F 5.93 3.05 10.76", "F 7.63 1.42 10.72", "F 0.72 4.50 10.35", "F 4.16 8.82 9.62"], "others": ["Zr 4.18 7.39 11.22", "Zr 0.79 6.54 10.91", "Zr 8.03 3.54 10.26", "Zr 5.61 1.02 10.03", "Zr 4.56 4.42 9.49", "Zr 9.10 0.26 9.40", "Zr 2.21 2.37 9.34", "Zr 6.91 6.80 9.22", "N 4.80 6.52 8.88", "N 9.08 7.12 8.88", "N 6.81 4.62 8.83", "N 6.91 9.05 8.77", "N 4.51 2.23 8.76", "N 9.12 2.40 8.75", "N 1.87 0.36 8.70", "N 2.67 4.30 8.62", "Zr 4.55 6.84 6.92", "Zr 0.06 6.87 6.88", "Zr 2.28 0.02 6.82", "Zr 6.88 4.54 6.80", "Zr 2.30 4.58 6.75", "Zr 6.85 0.01 6.74", "Zr 4.59 2.26 6.74", "Zr 9.13 2.33 6.74", "N 6.88 6.85 6.71", "N 9.11 0.01 6.55", "N 2.30 6.88 6.55", "N 2.27 2.29 6.52", "N 4.56 9.13 6.52", "N 4.64 4.57 6.51", "N 0.01 4.61 6.51", "N 6.85 2.28 6.50"]}, "notes_on_the_results": {"doubts": ["In r²SCAN+rVV10 the work function of the slab's held back has moved by -0.50 eV (18%), so the slab is thin for this layer."]}, "run_times": ["r²SCAN+rVV10 relaxation of the starting surface in our DFT code, with other functionals' single points (64 atoms): 1,320 s on 16 vCPUs (AMD EPYC).", "r²SCAN+rVV10 relaxations of a gas in our DFT code, with other functionals' single points, 8 runs (1 to 5 atoms): 29 to 2,226 s each on 8 vCPUs (AMD EPYC, Intel Xeon).", "relaxations with the treatment undone, on the learned potential PET-MAD-S (1.6): 21 s on 32 vCPUs (AMD EPYC 9755).", "r²SCAN+rVV10 relaxations of the surfaces that products leave behind, in our DFT code, with other functionals' single points, 2 runs (63 to 76 atoms): 654 to 2,533 s each on 32 vCPUs (AMD EPYC, Intel Xeon).", "basin hopping on the learned potentials PET-MAD-XS and PET-MAD-S (1.6), 3 runs (80 atoms): 1,560 to 2,052 s each on 16 vCPUs (Intel Xeon).", "random changes to structures, with no calculation: 7 s on 4 vCPUs (Intel Xeon).", "relaxations with a learned potential, and not DFT, 5 runs (80 atoms): 1 to 10 s each on one shared H100.", "r²SCAN+rVV10 relaxations of a coverage's candidates in our DFT code, with other functionals' single points, 2 runs (80 atoms): 2,873 to 3,314 s each on 32 vCPUs (AMD EPYC 9755, Intel Xeon 6975P-C).", "a look for atoms to remove, on the learned potential PET-MAD-S (1.6): 73 s on 32 vCPUs (AMD EPYC 9755)."]}